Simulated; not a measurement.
{"formula": "NaTlAl2Cl8", "space_group": "R-3", "property": "refractive index and optical absorption", "method": {"name": "r²SCAN+rVV10 by independent particles, moved to HSE06's gap, without excitons, local fields, phonons or spin–orbit coupling", "program": "dft", "known_error": "In our tests on 54 crystals with direct gaps over 1.2 eV, it missed the refractive index measured below the gap by 3% on average, while Abbe numbers were about a quarter too high, and absorption near the edge was often only half the measured."}, "notes": ["The onsets share the error of HSE06's gap. In our tests on ten halides of Tl or Pb, HSE06 without spin–orbit coupling missed the measured gap by 0.3 eV on average, either way.", "In our tests on five halides of Tl or Pb, HSE06's gap with the coupling was 0.4 to 1.0 eV narrower than the measured one.", "Coordinates of k are in the reciprocal axes of the conventional cell.", "The remaining notes are on the crystal's structure and ground state.", "Without spin–orbit coupling, the gap in r²SCAN+rVV10 of a halide of Tl or Pb is typically about 10% too narrow.", "With spin–orbit coupling a gap in r²SCAN+rVV10 is usually too narrow, so it needn't be nearer the real one than the gap without."], "caution": "Some of these results are doubtful; see the notes after them.", "structure": {"cell": {"a": 6.322, "c": 26.909}, "sites": [["Na", "3a", 0, 0, 0], ["Tl", "3b", 0, 0, 0.5], ["Al", "6c", 0, 0, 0.2474], ["Cl", "6c", 0, 0, 0.1679], ["Cl", "18f", -0.0004, 0.3571, 0.9391]], "relaxed_in": "r²SCAN+rVV10", "starting_structure": "a calculated one from the Alexandria database"}, "values": {"refractive_index_at_long_wavelengths": 1.72, "electronic_permittivity": 2.96, "refractive_index_at_589_nm": 1.75, "refractive_index_at_589_nm_by_polarisation": {"across c": 1.75, "along c": 1.74}, "birefringence_at_long_wavelengths": 0.003, "birefringence_at_589_nm": 0.004, "abbe_number": 41, "onset_of_direct_absorption_at_1_per_μm_eV": 6.64, "onset_above_band_gap_eV": 0.01, "onset_of_direct_absorption_at_10_per_μm_eV": 6.64, "direct_absorption_at_589_nm_per_μm": 0, "efficiency_of_an_ideal_solar_cell_0.5_μm_thick_by_direct_absorption_percent": 0.0}, "ground_state": {"method": "r²SCAN+rVV10", "program": "dft", "energy_above_hull_meV_per_atom": 0, "magnetic_order": "none"}, "notes_on_the_results": {"notes": ["Every transition is moved up by 0.78 eV, which makes the least direct gap 6.64 eV, as in HSE06. That is also its band gap, to within 0.02 eV.", "The transition across r²SCAN+rVV10's least direct gap, at a point near k = (0.32, −0.3, 0.01), is allowed: its Kane energy 2|p|²/m is 1.69 eV, as a mean over polarisations (2.5 across c and 0.01 along c). Another strong transition lies only 0.07 eV higher, and isn't counted.", "Up to 14 eV, the mean ε₂, smoothed by 0.1 eV, has peaks of 4.5 at 7.3 eV, 4.7 at 9.7 eV and 4.5 at 10.8 eV.", "Spin–orbit coupling, which is left out, narrows the least direct gap by 0.61 eV, and may move the onsets by as much."]}, "run_times": {"this_property": ["HSE06 single point with band energies (12 atoms, 25 k-points, bands at 5 k-points): 20 s on 16 vCPUs (Intel Xeon).", "r²SCAN+rVV10 single point with independent-particle optics (12 atoms, 81 k-points, 103 bands, k·p interpolation between the k-points): 40 s on 4 vCPUs (Intel Xeon).", "r²SCAN+rVV10 single point with independent-particle optics (12 atoms, 81 k-points, 1 k-point for the optics, 36 empty bands): 33 s on 4 vCPUs (Intel Xeon).", "Together these used 10 vCPU-minutes."]}}